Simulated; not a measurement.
{"series": "Wurtzites with 4 B on cation sites, in a cell of 48 formula units, stress-free", "what_changes": "the host", "about": "These values are gathered from the members' own records, and the series may have further members that aren't given here. A pair of members is compared in the methods that have both. The methods disagree on it if two put it in opposite orders, each by more than any stated margin, and it's otherwise too close to tell if one is within that margin. Signs are counted likewise. A percentage is null where the mean size is within the margin. Agreement between methods doesn't show that they're right.", "quantities": [{"quantity": "the rock salt phase's energy over the wurtzite phase's, in meV per formula unit", "methods_and_checks": ["DFT, from structures that the learned potential PET-MAD proposed. Each semilocal functional has its own relaxations, and any other method is a single point on those of r²SCAN+rVV10. Rock salt's cations are always quasi-random. The nearest checks against measurements follow, for r²SCAN+rVV10. The dopant's share past which rock salt is lower than wurtzite, against where it first appears in films: 33% off on 4 values (mark 25%). This missed our marks. It's 49% against 35 to 40% in AlScN, 37% against 58% in ZnMgO, and 19% against 30% in AlCrN."], "members": [{"member": "AlN", "r²SCAN+rVV10": 377.7, "r²SCAN": 410.6, "PBEsol": 299.3, "LDA": 292.6, "HSE06": 371.5}, {"member": "GaN", "note": "No value, as the rock salt phase distorted past our own limit of 0.40 Å rms."}, {"member": "Al0.75Sc0.25N", "r²SCAN+rVV10": 176.9, "r²SCAN": 215.9, "PBEsol": 105.3, "LDA": 86.7, "HSE06": 182.0}, {"member": "Al0.67Sc0.33N", "r²SCAN+rVV10": 161.5, "r²SCAN": 198.7, "PBEsol": 95.4, "LDA": 77.1, "HSE06": 171.3}, {"member": "Ga0.75Sc0.25N", "note": "Its own record lists a doubt. In r²SCAN, the rock salt phase distorted past our own limit of 0.40 Å rms.", "r²SCAN+rVV10": 428.5, "PBEsol": 404.7, "LDA": 404.9, "HSE06": 475.0}], "agreement": {"margin": 2.0, "all methods": {"on_each_member's_sign": {"agree": 4, "disagree": 0}, "on_each_pair's_order": {"agree": 6, "disagree": 0}}, "PBEsol against r²SCAN+rVV10": {"on_each_member's_sign": {"agree": 4, "disagree": 0}, "on_each_pair's_order": {"agree": 6, "disagree": 0}, "mean_difference": -60.0, "mean_absolute_difference_as_percent_of_the_mean_size": 21.0, "mean_absolute_difference_in_changes_between_members_as_percent_of_their_mean_size": 16.9}, "LDA against r²SCAN+rVV10": {"on_each_member's_sign": {"agree": 4, "disagree": 0}, "on_each_pair's_order": {"agree": 6, "disagree": 0}, "mean_difference": -70.8, "mean_absolute_difference_as_percent_of_the_mean_size": 24.8, "mean_absolute_difference_in_changes_between_members_as_percent_of_their_mean_size": 20.0}, "HSE06 against r²SCAN+rVV10": {"on_each_member's_sign": {"agree": 4, "disagree": 0}, "on_each_pair's_order": {"agree": 6, "disagree": 0}, "mean_difference": 13.8, "mean_absolute_difference_as_percent_of_the_mean_size": 5.9, "mean_absolute_difference_in_changes_between_members_as_percent_of_their_mean_size": 16.3}, "r²SCAN against r²SCAN+rVV10": {"on_each_member's_sign": {"agree": 3, "disagree": 0}, "on_each_pair's_order": {"agree": 3, "disagree": 0}, "mean_difference": 36.4, "mean_absolute_difference_as_percent_of_the_mean_size": 15.2, "mean_absolute_difference_in_changes_between_members_as_percent_of_their_mean_size": 2.8}}}, {"quantity": "the wurtzite phase's gap, in eV", "methods_and_checks": ["DFT, from structures that the learned potential PET-MAD proposed. Each semilocal functional has its own relaxations, and any other method is a single point on those of r²SCAN+rVV10. The gap counts a defect's level. The nearest checks against measurements follow. The HSE06 gap, against AlScN, AlBN, AlYN and ZnMgO films: 12% off on 13 values (mark 10%); the changes are 39% off; 7 of 8 go the right way. This missed our marks."], "members": [{"member": "AlN", "r²SCAN+rVV10": 4.94, "r²SCAN": 4.95, "PBEsol": 4.16, "LDA": 4.45, "HSE06": 5.69}, {"member": "GaN", "r²SCAN+rVV10": 2.58, "r²SCAN": 2.58, "PBEsol": 2.1, "LDA": 2.34, "HSE06": 3.49}, {"member": "Al0.75Sc0.25N", "r²SCAN+rVV10": 2.55, "r²SCAN": 2.57, "PBEsol": 2.18, "LDA": 2.15, "HSE06": 3.38}, {"member": "Al0.67Sc0.33N", "r²SCAN+rVV10": 2.78, "r²SCAN": 2.79, "PBEsol": 2.35, "LDA": 2.32, "HSE06": 3.64}, {"member": "Ga0.75Sc0.25N", "r²SCAN+rVV10": 2.3, "r²SCAN": 2.29, "PBEsol": 1.89, "LDA": 2.1, "HSE06": 3.12}], "agreement": {"margin": 0.03, "all methods": {"on_each_member's_sign": {"agree": 5, "disagree": 0}, "on_each_pair's_order": {"agree": 8, "disagree": 1, "too_close_to_tell": 1}}, "r²SCAN against r²SCAN+rVV10": {"on_each_member's_sign": {"agree": 5, "disagree": 0}, "on_each_pair's_order": {"agree": 9, "disagree": 0, "too_close_to_tell": 1}, "mean_difference": 0.006, "mean_absolute_difference_as_percent_of_the_mean_size": 0.3, "mean_absolute_difference_in_changes_between_members_as_percent_of_their_mean_size": 1.3}, "PBEsol against r²SCAN+rVV10": {"on_each_member's_sign": {"agree": 5, "disagree": 0}, "on_each_pair's_order": {"agree": 9, "disagree": 0, "too_close_to_tell": 1}, "mean_difference": -0.494, "mean_absolute_difference_as_percent_of_the_mean_size": 16.3, "mean_absolute_difference_in_changes_between_members_as_percent_of_their_mean_size": 16.2}, "LDA against r²SCAN+rVV10": {"on_each_member's_sign": {"agree": 5, "disagree": 0}, "on_each_pair's_order": {"agree": 8, "disagree": 0, "too_close_to_tell": 2}, "mean_difference": -0.358, "mean_absolute_difference_as_percent_of_the_mean_size": 11.8, "mean_absolute_difference_in_changes_between_members_as_percent_of_their_mean_size": 14.5}, "HSE06 against r²SCAN+rVV10": {"on_each_member's_sign": {"agree": 5, "disagree": 0}, "on_each_pair's_order": {"agree": 9, "disagree": 0, "too_close_to_tell": 1}, "mean_difference": 0.834, "mean_absolute_difference_as_percent_of_the_mean_size": 27.5, "mean_absolute_difference_in_changes_between_members_as_percent_of_their_mean_size": 6.5}}}, {"quantity": "the barrier to uniform reversal by the layered hexagonal structure, in meV per formula unit", "methods_and_checks": ["DFT, from structures that the learned potential PET-MAD proposed. Each semilocal functional has its own relaxations, and any other method is a single point on those of r²SCAN+rVV10. A barrier is its top over the starting state, so it leaves out the larger climb from any lower structure on the way. Barriers have no measured values. The nearest checks against measurements follow, for r²SCAN+rVV10. The steepest slope of a uniform reversal's energy against its polarisation, in stress-free cells, against alloy films' coercive fields: 4.0 times as large on 9 values (mark 50%). This missed our marks. In clamped AlScN it's 6 times. Films switch by nuclei and moving walls. That slope's relative changes, against those of coercive fields: the changes are 39% off; 12 of 14 go the right way. This met our marks."], "members": [{"member": "AlN", "r²SCAN+rVV10": 271.2, "r²SCAN": 278.1, "PBEsol": 243.7, "LDA": 245.9, "HSE06": 271.2}, {"member": "GaN", "r²SCAN+rVV10": 437.5, "r²SCAN": 433.1, "PBEsol": 423.4, "LDA": 445.3, "HSE06": 432.1}, {"member": "Al0.75Sc0.25N", "r²SCAN+rVV10": 165.3, "r²SCAN": 174.3, "PBEsol": 129.4, "LDA": 123.5, "HSE06": 164.1}, {"member": "Al0.67Sc0.33N", "r²SCAN+rVV10": 123.0, "r²SCAN": 130.8, "PBEsol": 93.5, "LDA": 81.0, "HSE06": 124.2}, {"member": "Ga0.75Sc0.25N", "r²SCAN+rVV10": 252.7, "r²SCAN": 260.7, "PBEsol": 236.6, "LDA": 240.8, "HSE06": 261.4}], "agreement": {"margin": 2.0, "all methods": {"on_each_member's_sign": {"agree": 5, "disagree": 0}, "on_each_pair's_order": {"agree": 10, "disagree": 0}}, "r²SCAN against r²SCAN+rVV10": {"on_each_member's_sign": {"agree": 5, "disagree": 0}, "on_each_pair's_order": {"agree": 10, "disagree": 0}, "mean_difference": 5.46, "mean_absolute_difference_as_percent_of_the_mean_size": 2.9, "mean_absolute_difference_in_changes_between_members_as_percent_of_their_mean_size": 3.8}, "PBEsol against r²SCAN+rVV10": {"on_each_member's_sign": {"agree": 5, "disagree": 0}, "on_each_pair's_order": {"agree": 10, "disagree": 0}, "mean_difference": -24.6, "mean_absolute_difference_as_percent_of_the_mean_size": 9.9, "mean_absolute_difference_in_changes_between_members_as_percent_of_their_mean_size": 7.8}, "LDA against r²SCAN+rVV10": {"on_each_member's_sign": {"agree": 5, "disagree": 0}, "on_each_pair's_order": {"agree": 10, "disagree": 0}, "mean_difference": -22.6, "mean_absolute_difference_as_percent_of_the_mean_size": 10.3, "mean_absolute_difference_in_changes_between_members_as_percent_of_their_mean_size": 17.6}, "HSE06 against r²SCAN+rVV10": {"on_each_member's_sign": {"agree": 5, "disagree": 0}, "on_each_pair's_order": {"agree": 10, "disagree": 0}, "mean_difference": 0.66, "mean_absolute_difference_as_percent_of_the_mean_size": 1.3, "mean_absolute_difference_in_changes_between_members_as_percent_of_their_mean_size": 4.2}}}, {"quantity": "the barrier on the lowest free path found, in meV per formula unit", "methods_and_checks": ["DFT, from structures that the learned potential PET-MAD proposed. Each semilocal functional has its own relaxations, and any other method is a single point on those of r²SCAN+rVV10. A barrier is its top over the starting state, so it leaves out the larger climb from any lower structure on the way. On a free path the rows of atoms needn't reverse in step, so its barrier depends on the cell's size. The main method is r²SCAN+rVV10. The other methods have only the saddle that is highest in the main one. Barriers have no measured values. The nearest checks against measurements follow, for r²SCAN+rVV10. The steepest slope of a uniform reversal's energy against its polarisation, in stress-free cells, against alloy films' coercive fields: 4.0 times as large on 9 values (mark 50%). This missed our marks. In clamped AlScN it's 6 times. Films switch by nuclei and moving walls. That slope's relative changes, against those of coercive fields: the changes are 39% off; 12 of 14 go the right way. This met our marks."], "members": [{"member": "AlN", "r²SCAN+rVV10": 85.0, "r²SCAN": 81.2, "PBEsol": 83.5, "LDA": 87.0, "HSE06": 81.9}, {"member": "GaN", "r²SCAN+rVV10": 116.5, "r²SCAN": 109.4, "PBEsol": 109.7, "LDA": 118.1, "HSE06": 105.3}, {"member": "Al0.75Sc0.25N", "r²SCAN+rVV10": 48.8, "r²SCAN": 50.1, "PBEsol": 42.3, "LDA": 40.3, "HSE06": 47.5}, {"member": "Al0.67Sc0.33N", "r²SCAN+rVV10": 52.1, "r²SCAN": 49.7, "PBEsol": 49.1, "LDA": 50.6, "HSE06": 48.4}, {"member": "Ga0.75Sc0.25N", "r²SCAN+rVV10": 77.3, "r²SCAN": 78.1, "PBEsol": 66.8, "LDA": 67.7, "HSE06": 75.0}], "agreement": {"margin": 2.0, "all methods": {"on_each_member's_sign": {"agree": 5, "disagree": 0}, "on_each_pair's_order": {"agree": 9, "disagree": 0, "too_close_to_tell": 1}}, "r²SCAN against r²SCAN+rVV10": {"on_each_member's_sign": {"agree": 5, "disagree": 0}, "on_each_pair's_order": {"agree": 9, "disagree": 0, "too_close_to_tell": 1}, "mean_difference": -2.24, "mean_absolute_difference_as_percent_of_the_mean_size": 4.1, "mean_absolute_difference_in_changes_between_members_as_percent_of_their_mean_size": 12.7}, "PBEsol against r²SCAN+rVV10": {"on_each_member's_sign": {"agree": 5, "disagree": 0}, "on_each_pair's_order": {"agree": 10, "disagree": 0}, "mean_difference": -5.66, "mean_absolute_difference_as_percent_of_the_mean_size": 7.5, "mean_absolute_difference_in_changes_between_members_as_percent_of_their_mean_size": 13.0}, "LDA against r²SCAN+rVV10": {"on_each_member's_sign": {"agree": 5, "disagree": 0}, "on_each_pair's_order": {"agree": 10, "disagree": 0}, "mean_difference": -3.2, "mean_absolute_difference_as_percent_of_the_mean_size": 6.1, "mean_absolute_difference_in_changes_between_members_as_percent_of_their_mean_size": 19.8}, "HSE06 against r²SCAN+rVV10": {"on_each_member's_sign": {"agree": 5, "disagree": 0}, "on_each_pair's_order": {"agree": 9, "disagree": 0, "too_close_to_tell": 1}, "mean_difference": -4.32, "mean_absolute_difference_as_percent_of_the_mean_size": 5.7, "mean_absolute_difference_in_changes_between_members_as_percent_of_their_mean_size": 12.6}}}, {"quantity": "the polarisation that reverses by the layered hexagonal structure, in μC/cm²", "methods_and_checks": ["DFT, from structures that the learned potential PET-MAD proposed. Each semilocal functional has its own relaxations, and any other method is a single point on those of r²SCAN+rVV10. The nearest checks against measurements follow, for r²SCAN+rVV10. The polarisation, against the remanent one of AlScN, AlBN, AlYN, AlGdN, GaScN and ZnMgO films: 7% off on 15 values (mark 10%); the changes are 37% off; 6 of 6 go the right way. This met our marks."], "members": [{"member": "AlN", "r²SCAN+rVV10": 138.9, "r²SCAN": 138.6, "PBEsol": 137.7, "LDA": 139.9}, {"member": "GaN", "r²SCAN+rVV10": 138.3, "r²SCAN": 137.6, "PBEsol": 137.9, "LDA": 140.8}, {"member": "Al0.75Sc0.25N", "r²SCAN+rVV10": 122.4, "r²SCAN": 122.6, "PBEsol": 121.2, "LDA": 122.4}, {"member": "Al0.67Sc0.33N", "r²SCAN+rVV10": 99.0, "r²SCAN": 100.2, "PBEsol": 96.5, "LDA": 96.3}, {"member": "Ga0.75Sc0.25N", "r²SCAN+rVV10": 126.4, "r²SCAN": 126.2, "PBEsol": 126.6, "LDA": 128.7}], "agreement": {"margin": 0.3, "all methods": {"on_each_member's_sign": {"agree": 5, "disagree": 0}, "on_each_pair's_order": {"agree": 9, "disagree": 1}}, "r²SCAN against r²SCAN+rVV10": {"on_each_member's_sign": {"agree": 5, "disagree": 0}, "on_each_pair's_order": {"agree": 10, "disagree": 0}, "mean_difference": 0.04, "mean_absolute_difference_as_percent_of_the_mean_size": 0.4, "mean_absolute_difference_in_changes_between_members_as_percent_of_their_mean_size": 4.5}, "PBEsol against r²SCAN+rVV10": {"on_each_member's_sign": {"agree": 5, "disagree": 0}, "on_each_pair's_order": {"agree": 9, "disagree": 0, "too_close_to_tell": 1}, "mean_difference": -1.02, "mean_absolute_difference_as_percent_of_the_mean_size": 0.9, "mean_absolute_difference_in_changes_between_members_as_percent_of_their_mean_size": 6.5}, "LDA against r²SCAN+rVV10": {"on_each_member's_sign": {"agree": 5, "disagree": 0}, "on_each_pair's_order": {"agree": 9, "disagree": 1}, "mean_difference": 0.62, "mean_absolute_difference_as_percent_of_the_mean_size": 1.4, "mean_absolute_difference_in_changes_between_members_as_percent_of_their_mean_size": 13.3}}}]}